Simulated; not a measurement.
{"formula": "Na3Fe5O9", "space_group": "C2/c", "property": "electric field gradients and quadrupole couplings", "method": {"name": "r²SCAN+U (U = 2.5 eV on Fe)", "program": "dft", "known_error": "In our tests on 74 crystals, none a known magnet or with a U, 83 quadrupole couplings lay typically 10% from the measured ones, but small ones can be far off, and in four salts with nearly degenerate d orbitals Fe's Mössbauer splittings were mostly 1.6 to 3 times too large."}, "notes": ["The gradients are for atoms at rest. Vzz is the tensor's principal value of largest size. A coupling is the size of eQVzz/h, for the isotope's tabulated quadrupole moment Q (Stone, IAEA, INDC(NDS)-0833, 2021). A site's number counts its element's sites in the structure's order.", "The remaining notes are on the crystal's structure and ground state.", "A non-collinear magnetic order, of which none was calculated, may be lower.", "In our tests on oxides, the gap in r²SCAN with a U missed measured ones by 0.5 eV on average, and was about as often too wide as too narrow.", "r²SCAN+U can choose the wrong magnetic order, or give one to a crystal that really has none."], "caution": "Some of these results are doubtful; see the notes after them.", "values": {"sites": {"Na1": {"Vzz_1e21_V_per_m2": 1.43, "asymmetry": 0.59, "Vzz_axis": "at 90° to its shortest bond (to O)", "isotope": "23Na", "quadrupole_coupling_size_MHz": 3.59, "highest_NQR_line_MHz": 1.9}, "Na2": {"Vzz_1e21_V_per_m2": -0.79, "asymmetry": 0.98, "isotope": "23Na", "quadrupole_coupling_size_MHz": 1.98, "highest_NQR_line_MHz": 1.14}, "Fe1": {"Vzz_1e21_V_per_m2": 1.4, "asymmetry": 0.24}, "Fe2": {"Vzz_1e21_V_per_m2": -2.77, "asymmetry": 0.86}, "Fe3": {"Vzz_1e21_V_per_m2": 4.08, "asymmetry": 0.35}, "O1": {"Vzz_1e21_V_per_m2": 3.55, "asymmetry": 0.34, "isotope": "17O", "quadrupole_coupling_size_MHz": 2.2, "highest_NQR_line_MHz": 0.645}, "O2": {"Vzz_1e21_V_per_m2": -3.55, "asymmetry": 0.5, "isotope": "17O", "quadrupole_coupling_size_MHz": 2.2, "highest_NQR_line_MHz": 0.631}, "O3": {"Vzz_1e21_V_per_m2": -4.39, "asymmetry": 0.28, "isotope": "17O", "quadrupole_coupling_size_MHz": 2.72, "highest_NQR_line_MHz": 0.803}, "O4": {"Vzz_1e21_V_per_m2": 3.84, "asymmetry": 0.6, "isotope": "17O", "quadrupole_coupling_size_MHz": 2.38, "highest_NQR_line_MHz": 0.672}, "O5": {"Vzz_1e21_V_per_m2": 3.79, "asymmetry": 0.61, "isotope": "17O", "quadrupole_coupling_size_MHz": 2.35, "highest_NQR_line_MHz": 0.662}}}, "structure": {"cell": {"a": 13.425, "b": 12.045, "c": 5.313, "beta": 89.34}, "sites": [["Na", "4e", 0, 0.0941, 0.25], ["Na", "8f", 0.2371, 0.4216, 0.7331], ["Fe", "4e", 0, 0.5654, 0.25], ["Fe", "8f", 0.1162, 0.1784, 0.7175], ["Fe", "8f", 0.1401, 0.3391, 0.2176], ["O", "4e", 0, 0.9061, 0.25], ["O", "8f", 0.0828, 0.4483, 0.4292], ["O", "8f", 0.094, 0.3163, 0.8848], ["O", "8f", 0.1354, 0.2016, 0.3737], ["O", "8f", 0.2298, 0.1078, 0.8307]], "relaxed_in": "r²SCAN+U (U = 2.5 eV on Fe)", "starting_structure": "a measured one from the Crystallography Open Database"}, "ground_state": {"method": "r²SCAN+U", "program": "dft", "energy_above_hull_meV_per_atom": 10, "magnetic_order": "antiferromagnetic"}, "notes_on_the_results": {"notes": ["The gradients are those of the magnetic state, whose order, uneven filling of the orbitals or slight distortion can give a site a gradient or an asymmetry that the structure's symmetry forbids. Where it makes a site's atoms differ, the largest is given. Vzz runs from −3.55 to −3.31 at O2 and from +3.72 to +3.84 at O4. An NQR line leaves out the hyperfine field of that order, which would split it.", "Where the asymmetry is near 1, Vzz's sign and axis say little.", "The remaining notes are on the crystal's structure and ground state.", "In its magnetic order, a distortion shifts atoms by up to 0.04 Å, which is averaged out in the structure that is given."]}, "run_times": {"this_property": ["r²SCAN+U single point with electric field gradients (34 atoms, 90 k-points, spin-polarised): 2.3 min on 16 vCPUs (AMD EPYC)."]}}